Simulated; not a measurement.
{"formula": "PtAs2", "space_group": "Pnnm", "property": "electric field gradients and quadrupole couplings", "method": {"name": "r²SCAN", "program": "dft", "known_error": "In our tests on 74 crystals, 83 quadrupole couplings of various elements lay typically 10% from the measured ones, and within 25% four times in five, though small ones can be far off."}, "notes": ["The gradients are for atoms at rest. Vzz is the tensor's principal value of largest size. A coupling is the size of eQVzz/h, for the isotope's tabulated quadrupole moment Q (Stone, IAEA, INDC(NDS)-0833, 2021).", "Spin–orbit coupling is left out, which can move the gradients at and beside Pt. In our tests it moved some heavy elements' by next to nothing, and Bi's in Bi₂Se₃ by over half."], "caution": "Some of these results are doubtful; see the notes after them.", "values": {"sites": {"Pt": {"Vzz_1e21_V_per_m2": null}, "As": {"Vzz_1e21_V_per_m2": 8.05, "asymmetry": 0.41, "Vzz_axis": "towards a neighbouring As", "isotope": "75As", "quadrupole_coupling_size_MHz": 60.5, "highest_NQR_line_MHz": 31.1}}}, "structure": {"cell": {"a": 4.833, "b": 6.022, "c": 3.855}, "sites": [["Pt", "2a", 0, 0, 0], ["As", "4g", 0.2024, 0.3794, 0]], "relaxed_in": "r²SCAN", "starting_structure": "a calculated one from the Alexandria database"}, "ground_state": {"method": "r²SCAN", "program": "dft", "energy_above_hull_meV_per_atom": 36, "magnetic_order": "none"}, "notes_on_the_results": {"notes": ["In 10²¹ V/m², Vzz comes out as +5.63 (asymmetry 0.83) at Pt. That isn't given as a value, since it's what is left of large parts that cancel, on which our codes have disagreed.", "By Löwdin's projections, As's p orbital along the axis of Vzz holds 1.01 electrons, and the two across it 1.21 each on average. These counts move charge from anions to cations, so they compare only between sites with like neighbours, and to about 0.03 electron. In our tests an imbalance of under 0.2 electron followed the gradient poorly.", "Where the asymmetry is near 1, Vzz's sign and axis say little.", "The remaining notes are on the crystal's structure and ground state.", "The crystal lies 36 meV per atom above another structure of this formula, a measured one (COD 9012408) in space group Pa-3."]}, "run_times": {"this_property": ["r²SCAN single point with electric field gradients (6 atoms, 3,520 k-points): 19 s on 16 vCPUs (Intel Xeon).", "r²SCAN single point with electric field gradients (6 atoms, 1,680 k-points): 32 s on 4 vCPUs (Intel Xeon).", "r²SCAN single point (6 atoms, 756 k-points): 22 s on 4 vCPUs (Intel Xeon).", "Together these used 8.7 vCPU-minutes."]}}